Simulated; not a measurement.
{"formula": "YPd3Al9", "space_group": "R32", "property": "electric field gradients and quadrupole couplings", "method": {"name": "r²SCAN", "program": "our DFT code", "known_error": "In our tests on 74 crystals, 83 quadrupole couplings of various elements lay typically 10% from the measured ones, and within 25% four times in five, though small ones can be far off."}, "notes": ["The gradients are for atoms at rest. Vzz is the tensor's principal value of largest size. A coupling is the size of eQVzz/h, for the isotope's tabulated quadrupole moment Q (Stone, IAEA, INDC(NDS)-0833, 2021). A site's number counts its element's sites in the structure's order.", "The gradient at Pd is what is left of large parts that cancel. In our repeats of gradients over 0.3 × 10²¹ V/m² that passed our other checks, our DFT code's and VASP's sizes differed by over a quarter at 3 of 36 sites of Pd and 12 of 55 of Pt."], "caution": "Some of these results are doubtful; see the notes after them.", "values": {"sites": {"Y": {"Vzz_1e21_V_per_m2": 0.84, "asymmetry": 0.0}, "Pd": {"Vzz_1e21_V_per_m2": 0.82, "asymmetry": 0.44, "isotope": "105Pd", "quadrupole_coupling_size_MHz": 13.2, "highest_NQR_line_MHz": 3.81}, "Al1": {"Vzz_1e21_V_per_m2": -0.04, "asymmetry": 0.0, "Vzz_axis": "along c (towards a neighbouring Al)", "isotope": "27Al", "quadrupole_coupling_size_MHz": 0.152, "highest_NQR_line_MHz": 0.046}, "Al2": {"Vzz_1e21_V_per_m2": -0.21, "asymmetry": 0.0, "Vzz_axis": "along c (towards a neighbouring Al)", "isotope": "27Al", "quadrupole_coupling_size_MHz": 0.755, "highest_NQR_line_MHz": 0.226}, "Al3": {"Vzz_1e21_V_per_m2": 0.44, "asymmetry": 0.0, "Vzz_axis": "along c (towards a neighbouring Al)", "isotope": "27Al", "quadrupole_coupling_size_MHz": 1.55, "highest_NQR_line_MHz": 0.466}, "Al4": {"Vzz_1e21_V_per_m2": -5.31, "asymmetry": 0.01, "Vzz_axis": "along c (towards a neighbouring Pd)", "isotope": "27Al", "quadrupole_coupling_size_MHz": 18.8, "highest_NQR_line_MHz": 5.65}, "Al5": {"Vzz_1e21_V_per_m2": 1.53, "asymmetry": 0.28, "Vzz_axis": "at right angles to c", "isotope": "27Al", "quadrupole_coupling_size_MHz": 5.42, "highest_NQR_line_MHz": 1.6}, "Al6": {"Vzz_1e21_V_per_m2": 3.3, "asymmetry": 0.11, "Vzz_axis": "along c", "isotope": "27Al", "quadrupole_coupling_size_MHz": 11.7, "highest_NQR_line_MHz": 3.51}}}, "structure": {"cell": {"a": 7.471, "c": 28.271}, "sites": [["Y", "6c", 0, 0, 0.1669], ["Pd", "18f", -0.0001, 0.6586, 0.4185], ["Al", "6c", 0, 0, 0.0501], ["Al", "6c", 0, 0, 0.2837], ["Al", "6c", 0, 0, 0.384], ["Al", "9d", 0.6667, 0, 0], ["Al", "9e", 0.7956, 0, 0.5], ["Al", "18f", 0, 0.3272, 0.5651]], "relaxed_in": "r²SCAN", "starting_structure": "a guess, made by putting other elements into another crystal's structure, and relaxing or resizing it with learned potentials"}, "ground_state": {"method": "r²SCAN", "program": "our DFT code", "energy_above_hull_meV_per_atom": 0, "magnetic_order": "none"}, "notes_on_the_results": {"notes": ["At Al1, a coarser mesh of k-points changes the gradient by 13%.", "By Löwdin's projections, Al4's p orbital along the axis of Vzz holds 0.86 electrons, and the two across it 0.57 each on average; Al5's p orbital along the axis of Vzz holds 0.69 electrons, and the two across it 0.77 each on average; Al6's p orbital along the axis of Vzz holds 0.60 electrons, and the two across it 0.80 each on average. These counts move charge from anions to cations, so they compare only between sites with like neighbours, and to about 0.03 electron. In our tests such counts followed large changes of a gradient, but not always those of about 10%.", "At Y and Pd, a coarser mesh of k-points may change the gradient by up to a quarter, or by 0.04 × 10²¹ V/m² where it is small."]}, "run_times": {"this_property": ["Our DFT code, r²SCAN single point with electric field gradients, 2 runs (26 atoms): 16 s (196 k-points) and 19 s (245 k-points) on 16 vCPUs.", "Our DFT code, r²SCAN single point (26 atoms, 196 k-points): 17 s on 16 vCPUs (AMD EPYC).", "Together these used 14 vCPU-minutes."]}}